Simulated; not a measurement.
{"formula": "HfSnSi2O7", "space_group": "C2", "property": "Pockels effect", "method": {"name": "r²SCAN perturbation theory for χ⁽²⁾, the Raman tensors, the Born charges and the vibrations at Γ, in a clamped cell at 0 K and at low optical frequency", "program": "The DFT code, with our own scripts for combining those by Veithen, Gonze and Ghosez's formula", "known_error": "In our tests on ten bulk crystals with gaps over 1.5 eV in r²SCAN, a main entry was typically 16% from the measured one and 0.6 to 1.3 times it, but three or four times off against films of AlN and GaN, and other entries were rougher."}, "notes": ["r is in Voigt's notation, with x along a, y along b and z normal to both. Symmetry gives the entries that aren't listed, and all change sign in the inverted crystal.", "Each largest value is over all polarisations of the light and directions of the field. The field's sense, which isn't given, is the one that makes r positive, and its parts' signs follow that.", "A field E changes the refractive index n by −n³rE/2.", "The electrons' and the ions' parts are given for the six largest entries only.", "Where a cation has a lone pair, as Pb, Bi and Sn can, r²SCAN can greatly overstate the polar distortion, as it did in PbTiO₃ and Sn₂P₂S₆.", "The values leave out spin–orbit coupling.", "The remaining notes are on the crystal's structure and ground state.", "The gap in r²SCAN is typically 20 to 30% too narrow, by our tests."], "values": {"largest_r_pm_per_V": 15.9, "largest_n3r_pm_per_V": 118, "largest_n3r_over_the_permittivity_along_the_field_pm_per_V": 3.5, "of_the_largest_r": {"light_polarised": "at θ = 57° from z and φ = 121° from x", "field": "at θ = 82° from z and φ = 166° from x", "electrons_part_pm_per_V": 0.42, "ions_part_pm_per_V": 15.5, "clamped_permittivity_along_the_field": 64.3, "vibrations_that_give_most": [{"frequency_cm-1": 45, "part_pm_per_V": 12.8, "kinetic_energy": "66% on Sn and 22% on O"}]}, "of_the_largest_n3r_over_the_permittivity": {"light_polarised": "at θ = 63° from z and φ = 113° from x", "field": "at θ = 57° from z and φ = 106° from x", "refractive_index": 1.953, "r_pm_per_V": 8.05, "electrons_part_pm_per_V": 0.95, "ions_part_pm_per_V": 7.11, "clamped_permittivity_along_the_field": 17.1, "vibrations_that_give_most": [{"frequency_cm-1": 45, "part_pm_per_V": 3.58, "kinetic_energy": "66% on Sn and 22% on O"}, {"frequency_cm-1": 155, "part_pm_per_V": 1.21, "kinetic_energy": "70% on O and 21% on Sn"}]}, "r_pm_per_V": {"r41": 11.7, "r61": -9.8, "r22": -5.91, "r43": -2.44, "r32": -2.32, "r12": -2.29, "r52": -0.62, "r63": 0.57}, "electrons_parts_pm_per_V": {"r41": 0.31, "r61": 0.1, "r22": -1.05, "r43": -0.3, "r32": -0.33, "r12": 0.09}, "ions_parts_pm_per_V": {"r41": 11.4, "r61": -9.9, "r22": -4.86, "r43": -2.14, "r32": -1.99, "r12": -2.39}, "refractive_indices_for_light_polarised": {"at θ = 1° from z and φ = 180° from x": 1.893, "along b": 1.963, "along a": 2.008}}, "structure": {"cell": {"a": 7.013, "b": 8.667, "c": 4.661, "beta": 100.49}, "sites": [["Hf", "2a", 0, 0, 0], ["Sn", "2a", 0, 0.3931, 0], ["Si", "4c", 0.2111, 0.6812, 0.428], ["O", "2b", 0, 0.6268, 0.5], ["O", "4c", 0.1373, 0.1926, 0.2632], ["O", "4c", 0.1808, 0.8404, 0.2381], ["O", "4c", 0.2081, 0.0447, 0.7575]], "relaxed_in": "r²SCAN", "starting_structure": "a calculated one from the Open Quantum Materials Database"}, "ground_state": {"method": "r²SCAN", "program": "dft", "energy_above_hull_meV_per_atom": 97, "magnetic_order": "none"}, "notes_on_the_results": {"notes": ["The electrons' response keeps r²SCAN's own gap, which is about 3.4 eV on its k-mesh, though a mesh can miss the band edges. The cell is clamped, as above its acoustic resonances, so the part that a piezoelectric strain adds is left out.", "An assumed error of 0.06 eV/Å² in the force constants could change the largest r by about 2.32 pm/V.", "The product n³r is largest for about the same light and field as r."]}, "run_times": {"this_property": ["r²SCAN DFPT Raman tensors and χ⁽²⁾ with their ground state (11 atoms, 36 k-points, 80-point k-mesh for the density and further k-points of its own for the field's response): 56 s on 16 vCPUs (AMD EPYC).", "r²SCAN DFPT Γ-point phonons, permittivity and Born charges with their ground state (11 atoms, 75 k-points, further k-points of its own for the field's response): 23 s on 16 vCPUs (AMD EPYC).", "Together these used 21 vCPU-minutes."]}}